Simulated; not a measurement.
{"step": "TiCl* → Ti* + Cl*", "covered_by": "C*, 15 in the cell, or 10.7 a nm²", "face": "Al₃Ti(110)", "about": "Part of a network of reactions for the thermal atomic layer deposition of Al3Ti on itself. The slab was cut from the crystal at rev-vdW-DF2's lattice (a = 3.833, c = 8.610 Å), and is 8.1 Å thick, with its lowest 57% of atoms held and Al outermost. In rev-vdW-DF2 it had the lowest surface energy of 23 endings of 9 low-index faces that aren't polar, each in its smallest cell, at chemical potentials midway between those of the film's equilibria with its two neighbouring solids. In rev-vdW-DF2's tests of this slab with Cl, CO and an adatom, a finer k-mesh than the energies' moved an energy of adsorption by up to 0.03 eV (1.9%), a wider cell (where the site was the same) by 0.007 eV (0.5%), and more held layers by 0.07 eV (4.5%), where the percentages are of those energies' mean size.", "method": "Plane-wave PAW DFT in our DFT code. rev-vdW-DF2 made the structures and vibrations, from starts that learned potentials proposed, and r²SCAN+rVV10, optB88-vdW and RPBE are single points on those structures. optB88-vdW is close kin to rev-vdW-DF2, so their agreement shows little. RPBE has no dispersion, so it binds large fragments too weakly, to the slab and to each other. A star marks what is adsorbed. Energies are electronic, with no zero-point energy unless they say so. PET-MAD ran with D3 dispersion. The slab is Al66Ti18, with its lowest 48 atoms held, in a cell of 1.40 nm² by 25 Å, with a dipole correction. Its k-mesh is 2×2 shifted for structures and 3×3 shifted for energies, which are extrapolated from a Gaussian smearing of 0.2 eV. Each energy had a search for lower electronic states. rev-vdW-DF2's also tested for a magnet, and the other methods have spin only where it found one. In a bond or a structure the slab's atoms are marked (s) and the layer's (l), and z is from the slab's highest atom under the layer alone. Atoms count as bonded within 1.22 times the sum of their covalent radii plus 0.1 Å, and hollows of different stacking aren't told apart. Wavenumbers are with the slab held still, so by the reduced mass the stretch of a bond to one of its atoms is too low, by up to about half where that atom is much the lighter. The layer is held still too, so the stretch of a heavy atom's bond to one of its light atoms can be several times too low. The layer's copies are spectators, and whatever the equation names is added to them. Every structure has that same count, which stay whole on the slab but are arranged anew, and its energy is taken against the layer alone, as its own search arranged it, which needn't be the lowest way. What is added can squeeze the spectators into the rest of a small cell, which can cost more than on a wide face at this coverage. Only a metal atom that is added, bare or in a complex, may bond to spectators, and not if one of its ligands is their like. Any other bond to one counts as another species, and so as another step. Whether such a layer would form, or last at a process's temperature, isn't tested here. Each reactant and product is at its lowest found, in a cell of its own with the whole layer.", "the_layer_alone_in_rev-vdW-DF2": {"copies_by_their_bonds": {"C to 4 Al and 1 Ti": 6, "C to 3 Al and 1 Ti": 4, "C to 4 Al and 2 Ti": 3, "C to 5 Al and 1 Ti": 2}, "copies_under_a_slab_atom": 9, "it_rebuilds_the_face": "It moves atoms of the slab by up to about 1.7 Å."}, "search": "The learned potential PET-MAD began 18 scans and 40 guesses with the bonds half made, tried tops in 64 further arrangements of the spectators, and refined the lowest. DFT tried 2 of its lowest paths, and a lower one may exist. Moves between sites, of the spectators too, are taken to be faster than the step.", "known_errors": ["Against 15 barriers of small molecules on Ru, Rh, Ir and NiAl, derived from measurements (three are those of functionals that match molecular beams, one of them RPBE), the mean absolute error was 0.41 eV (46% of the mean size) in rev-vdW-DF2, 0.50 (55%) in r²SCAN+rVV10, 0.35 (39%) in optB88-vdW and 0.16 (18%) in RPBE. On average rev-vdW-DF2 put the 7 from the gas 0.56 eV (77%) too low, the 5 splittings on the surface 0.29 eV (31%) too low and the 3 recombinations 0.28 eV (22%) too high. In rev-vdW-DF2, 29 differences between them of over 0.2 eV (0.87 on average) were 58% off, and 86% had the right sign. So rev-vdW-DF2 missed our pass mark (0.2 eV and 25%, with differences under 50% off and 85% right in sign). RPBE met it. Trends between faces are barely tested. No measured case had a halogen, a precursor or a large ligand, or was on Mo or a silicide.", "In all 26 whole reactions that were checked against tabulated enthalpies (of metal halides, carbonyls and RuO₄), all four methods put the way from the gaseous precursor to the film too far uphill, by a mean 1.6 to 1.9 eV a molecule (47% to 57% of the mean size). Their spread doesn't show this error, and how it's shared among the steps is unknown.", "That check is of clean faces. Among spectators only two values were checked, water's binding among O on Ru and CO's barrier to burning among O on Rh (with 0.44 of a layer, against the measured 0.5), and the mean absolute error was 0.18 eV (20% of the mean size) in rev-vdW-DF2, 0.33 (37%) in r²SCAN+rVV10, 0.18 (21%) in optB88-vdW and 0.27 (30%) in RPBE. These are too few for a pass.", "A lower arrangement may exist. A fragment that is no step's reactant has seldom had such a start.", "Of 161 random states and tops on covered faces, a search twice as long from another seed found one lower by over 0.1 eV for 29 (18%), by 1.12 eV at most, and only a higher one for 25. It found one for 1 of the 2 that had none.", "In 14 random cases with no spin in the narrower cells, VASP's r²SCAN+rVV10 gave the saddles' heights over their two ends within 0.008 eV of this program's on average (1.0% of their mean size), and 0.04 eV at worst."], "outcome": "The top is a saddle that was converged on DFT's forces, with a negative curvature along its mode. DFT relaxations from its two sides gave the structures before and after it. Those could stop at 0.05 eV/Å, so either may be a shelf and no true minimum.", "top_above_the_reactants_eV": {"covered": {"rev-vdW-DF2": 0.29, "r²SCAN+rVV10": 0.28, "optB88-vdW": 0.26, "RPBE": 0.21, "range": "0.08 eV, 31% of their mean size (0.03 eV without RPBE)"}, "clean": {"rev-vdW-DF2": 0.99, "r²SCAN+rVV10": 1.12, "optB88-vdW": 0.97, "RPBE": 1.11}}, "top_above_the_products_eV": {"covered": {"rev-vdW-DF2": 0.39, "r²SCAN+rVV10": 0.43, "optB88-vdW": 0.36, "RPBE": 0.41, "range": "0.07 eV, 18% of their mean size (0.07 eV without RPBE)"}, "clean": {"rev-vdW-DF2": 0.07, "r²SCAN+rVV10": 0.1, "optB88-vdW": 0.05, "RPBE": 0.04}}, "reaction_energy_eV": {"covered": {"rev-vdW-DF2": -0.11, "r²SCAN+rVV10": -0.15, "optB88-vdW": -0.1, "RPBE": -0.2, "range": "0.10 eV, 71% of their mean size (0.05 eV without RPBE)", "signs": "agree"}, "clean": {"rev-vdW-DF2": 0.92, "r²SCAN+rVV10": 1.03, "optB88-vdW": 0.92, "RPBE": 1.07}}, "rise_of_the_top_from_the_clean_face_eV": {"rev-vdW-DF2": -2.85, "r²SCAN+rVV10": -2.86, "optB88-vdW": -2.95, "RPBE": -2.87, "range": "0.10 eV, 3% of their mean size (0.10 eV without RPBE)", "signs": "agree"}, "rates": {"about": "By transition-state theory, at kT/h over the highest in free energy of the top and the two sides, with no tunnelling, diffusion or count of equivalent paths. Where two fragments meet, a constant is per site, and is to be multiplied by both coverages. The adsorbate's atoms vibrate harmonically on a rigid slab, with imaginary modes and those under 50 cm⁻¹ raised to that, which understates the entropy of what is loosely bound. They leave out the layer's own vibrations and the entropy of its arrangements.", "°C": [200, 300, 400], "forward": {"rev-vdW-DF2_zero_point_change_to_the_top_eV": 0.0, "rev-vdW-DF2_prefactor_over_the_top_at_300_°C_per_s": "2.6e+12", "log10_rate_constant_per_s": {"rev-vdW-DF2": [9.4, 9.9, 10.3], "r²SCAN+rVV10": [9.4, 10.0, 10.3], "optB88-vdW": [9.7, 10.2, 10.5], "RPBE": [10.2, 10.6, 10.8], "range": [0.8, 0.7, 0.5], "range_without_RPBE": [0.3, 0.3, 0.2]}}, "backward": {"rev-vdW-DF2_zero_point_change_to_the_top_eV": -0.01, "rev-vdW-DF2_prefactor_over_the_top_at_300_°C_per_s": "3.2e+12", "log10_rate_constant_per_s": {"rev-vdW-DF2": [8.4, 9.1, 9.6], "r²SCAN+rVV10": [8.0, 8.8, 9.3], "optB88-vdW": [8.7, 9.4, 9.9], "RPBE": [8.2, 9.0, 9.5], "range": [0.7, 0.6, 0.6], "range_without_RPBE": [0.7, 0.6, 0.6]}}}, "in_rev-vdW-DF2": {"apart": {"TiCl*": "Ti to 5 Al and 1 Ti; Cl to 1 Al; Ti to a spectator's C (×3)", "Ti*": "Ti to 5 Al and 1 Ti; Ti to a spectator's C (×3)", "Cl*": "Cl to 2 Al"}, "along_the_path": {"before": {"eV_against_the_top_on_the_structures_mesh": -0.29, "parting_Ti1–Cl2_Å": 2.6, "bonded": "Ti to 5 Al and 1 Ti; Cl to 1 Al; Ti to a spectator's C (×3)"}, "top": {"eV_against_the_top_on_the_structures_mesh": 0.0, "parting_Ti1–Cl2_Å": 3.87, "bonded": "Ti to 5 Al and 1 Ti; Cl to 1 Al; Ti to a spectator's C (×3)"}, "after": {"eV_against_the_top_on_the_structures_mesh": -0.32, "parting_Ti1–Cl2_Å": 4.79, "bonded": "Ti to 5 Al and 1 Ti; Cl to 2 Al; Ti to a spectator's C (×3)"}}, "at_the_top": {"bonds_to_the_slab_Å": {"Ti1–Al(s)": [2.63, 2.67, 2.73, 3.11, 3.19], "Ti1–Ti(s)": [2.86], "Cl2–Al(s)": [2.2]}, "bader_charge_e": "not given, as its basins were doubtful", "work_function_eV": {"the_layer_alone": 4.18, "with_it": 4.22}, "wavenumbers_cm-1": "52i 84 246 283 287 323", "to_the_nearest_spectators_Å": ["Ti1–C(l) 1.98", "Ti1–C(l) 2.06", "Ti1–C(l) 2.12"], "structure_Å": "Ti1 0.00 0.00 0.30; Cl2 -3.06 -1.95 1.66; Ti(s) -1.94 0.94 -1.58; Al(s) 0.57 -0.08 -2.26; Al(s) -2.80 -1.34 -0.44; Al(s) 2.61 -1.53 -0.41; Al(s) 0.20 -2.70 -0.06; Al(s) 1.37 2.20 -0.33; C(l) 1.73 0.25 -0.62; C(l) -0.93 -1.07 -1.19; C(l) -0.63 1.97 -0.17"}}, "doubts": ["Some of these results are doubtful; see the notes after them."], "notes_on_the_results": {"doubts": ["TiCl*, with the layer, moves an atom of the slab by about 2.04 Å, so it doesn't simply lie on the face as that was cut.", "In rev-vdW-DF2 2 of 5 starts of TiCl* didn't stay as they were. The lowest of those moved an atom of the surface by 2.4 Å, 0.33 eV below the given state, which may be short-lived.", "Ti*, with the layer, moves an atom of the slab by about 2.09 Å, so it doesn't simply lie on the face as that was cut.", "Cl*, with the layer, moves an atom of the slab by about 1.48 Å, so it doesn't simply lie on the face as that was cut.", "The top, with the layer, moves an atom of the slab by about 2.07 Å, so it doesn't simply lie on the face as that was cut."]}, "run_times": ["a search for a fragment's layers with the learned potential PET-MAD (108 atoms): 3,898 s on 16 vCPUs (AMD EPYC).", "anneals by molecular dynamics, and relaxations with a learned potential, and not DFT (99 atoms): 114 s on one shared H100.", "relaxations with a learned potential, and not DFT (99 atoms): 2 s on one shared H100.", "rev-vdW-DF2 relaxation of a slab in our DFT code, 5 runs (99 atoms): 74 to 135 s each on 16 vCPUs (AMD EPYC, Intel Xeon).", "rev-vdW-DF2 single point on a slab in our DFT code, with a search for lower electronic states, 4 runs (99 to 101 atoms): 22 to 736 s each on 16 vCPUs (AMD EPYC, Intel Xeon).", "a search for a fragment's poses with the learned potential PET-MAD (86 atoms): 136 s on 16 vCPUs (AMD EPYC).", "a search for a step's saddles with the learned potential PET-MAD, 2 runs (86 to 101 atoms): 820 to 1,399 s each on 16 vCPUs (AMD EPYC).", "a search for a fragment's poses among spectators with the learned potential PET-MAD (101 atoms): 1,218 s on 16 vCPUs (Intel Xeon).", "rev-vdW-DF2 search for a saddle and its ends in our DFT code, with the learned potential PET-MAD choosing the steps (101 atoms): 626 s on 16 vCPUs (AMD EPYC).", "r²SCAN+rVV10 single point on a slab in our DFT code, with a search for lower electronic states, 2 runs (99 to 101 atoms): 126 to 268 s each on 16 vCPUs (AMD EPYC, Intel Xeon).", "optB88-vdW single point on a slab in our DFT code, with a search for lower electronic states, 2 runs (99 to 101 atoms): 38 to 56 s each on 16 vCPUs (AMD EPYC).", "RPBE single point on a slab in our DFT code, with a search for lower electronic states, 2 runs (99 to 101 atoms): 26 to 88 s each on 16 vCPUs (AMD EPYC, Intel Xeon).", "rev-vdW-DF2 force constants of an adsorbate by finite differences in our DFT code (101 atoms): 185 s on 16 vCPUs (AMD EPYC)."]}